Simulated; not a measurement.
{"formula": "CsLiMnCl6", "space_group": "P312", "property": "band gap", "method": {"name": "HSE06, without phonons or spin–orbit coupling", "program": "dft", "known_error": "In our tests on 44 magnetic insulators of 3d metals, HSE06 missed the measured gap, mostly an edge of absorption, by 0.7 eV on average, and was usually too wide."}, "notes": ["The least direct gap is taken within one spin.", "HSE06's band edges were sought on its k-mesh, at points where the ground state's bands lie at or near their edges, and where its own levels pointed to a narrower gap. So a place that symmetry doesn't fix is usually taken from those bands, and is only rough.", "Coordinates of k are in the reciprocal axes of the conventional cell.", "The remaining notes are on the crystal's structure and ground state.", "r²SCAN+U+rVV10 can choose the wrong magnetic order, or give one to a crystal that really has none."], "caution": "The crystal's structure or ground state is in some doubt; see the notes after the results.", "structure": {"cell": {"a": 6.247, "c": 7.719}, "sites": [["Cs", "1a", 0, 0, 0], ["Li", "1d", "1/3", "2/3", 0.5], ["Mn", "1f", "2/3", "1/3", 0.5], ["Cl", "6l", 0.3772, 0.0259, 0.6723]], "relaxed_in": "r²SCAN+U+rVV10 (U = 1.7 eV on Mn)", "starting_structure": "a calculated one from the Alexandria database"}, "values": {"band_gap_eV": 2.29, "gap_type": "indirect", "valence_top_at": "Γ", "conduction_bottom_at": "near k = (0.65, −0.32, 0.03)", "least_direct_gap_eV": 2.39, "least_direct_gap_at": "near k = (0.65, −0.33, 0.01)", "sizes_of_the_largest_moments_within_atomic_spheres_μB": {"Mn": 3.18}}, "ground_state": {"method": "r²SCAN+U+rVV10", "program": "dft", "energy_above_hull_meV_per_atom": 72, "band_gap_eV": 1.4, "magnetic_order": "ferromagnetic", "kind_of_order_is_decided_in_this_method": false}, "notes_on_the_results": {"notes": ["Both edges belong to the majority spin.", "The remaining notes are on the crystal's structure and ground state.", "The magnetic order is undecided, since the lowest states are too close to rank with confidence."]}, "run_times": {"this_property": ["HSE06 single point with band energies (9 atoms, 48 k-points, bands at 7 k-points, spin-polarised): 98 s on 16 vCPUs (Intel Xeon)."]}}